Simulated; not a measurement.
{"material": "Cu₃Au(111) on TaN-ended Ta₂N(10−11) (ε-Fe₂N structure)", "family": "metal films on conducting carbides and nitrides", "design": {"metal": "Cu3Au(111)", "substrate": "Ta2N(10-11):TaN"}, "interface": "Cu₃Au(111) on TaN-ended Ta₂N(10−11) (ε-Fe₂N structure)", "metal_structure": "L1₂", "model": "A clean film on a clean face, at 0 K. It is strained to a common cell with at least six of its atoms to a layer, and never to a smaller one or a multiple of that, even where the two lattices match, so it usually meets the face at many different sites. The work of adhesion is the work to part them, or twice the metal's surface energy if that is less. The contact angle follows from it by the Young–Dupré equation.", "method": "r²SCAN+rVV10 with PAW at 450 eV, in the DFT code. The learned potential PET-MAD searched for the face's reconstruction and the film's placing, and DFT relaxed the lowest that it found, with the ceramic's lower half held and the film's outer layers rigid. There is no dipole correction. Each material's crystal and surface energy, and an insulator's band edges, were calculated once beforehand, and aren't among this design's timed runs.", "check_against_measurements": {"summary": "The work of adhesion was compared with published wetting, mostly read at second hand (Samsonov 1980, Xiao 1996, Nicholas 1998, Frage 2002, and others). Nearly all is of liquid drops, whose works were divided by 0.78, the median ratio of the liquids' measured tensions to the calculated surface energies. Only six pairs on these crystals were scored, too few for a verdict. Changes between Ag, Cu, Co and Ni on TiN were 0.89 J/m² off, against 1.68 for predicting none. The one change of substrate was 2.7 J/m² off, against a single doubtful angle for Co on ZrN, so the least change is supported only for a change of metal. On TiN and TiC, Ag, Cu, Co and Sn came out 0.5 to 1.2 J/m² too high. Pairs that reacted in the laboratory or were disputed were left out, though some are allowed here, such as Co on TiC. The angle was not scored, and the height is unchecked. Those six are all on the rock salt structure. Two that were found later, Cu on Mo₂C and Ag on Ti₂SnC, were missed by 0.1 and 0.2 J/m². The second was calculated to wet fully, so its value is just twice silver's surface energy. The other structures are unchecked, as are films of Sb, Bi and compounds.", "properties": {"work of adhesion": {"bar": "missed, with an error in a change of 1.30 J/m² where at most 0.45 was allowed, on 4 independent changes where 8 were needed", "least_change_taken_as_resolved": "1.5 J/m²"}}}, "warnings": ["This face's ending names its highest atoms, or an ionic crystal's highest cation, which needn't make up its whole outer plane.", "The film is perfectly ordered, and none of its elements is let gather at a face. Its contact angle is only formal."], "work_of_adhesion_J_per_m2": 2.49, "work_to_part_J_per_m2": 2.49, "work_to_part_before_sides_relax_J_per_m2": 3.02, "work_to_part_by_PET_MAD_J_per_m2": 1.99, "given_back_as_sides_relax_J_per_m2": {"film": 0.25, "ceramic": 0.28}, "contact_angle_degrees": 58, "metal_surface_energy_J_per_m2": 1.63, "ceramic_surface_energy_mean_of_both_faces_J_per_m2": 3.28, "first_layer_above_highest_ceramic_atom_angstrom": 1.98, "first_layer_to_nearest_ceramic_atom": {"Au–Ta": {"least_angstrom": 2.64, "mean_angstrom": 2.87, "film_atoms": 6, "film_atoms_near_the_least": 4, "near_means_within_angstrom": 0.35}, "Au–N": {"least_angstrom": 2.41, "mean_angstrom": 3.01, "film_atoms": 6, "film_atoms_near_the_least": 1, "near_means_within_angstrom": 0.35}, "Cu–Ta": {"least_angstrom": 2.46, "mean_angstrom": 2.84, "film_atoms": 18, "film_atoms_near_the_least": 8, "near_means_within_angstrom": 0.35}, "Cu–N": {"least_angstrom": 2.1, "mean_angstrom": 2.98, "film_atoms": 18, "film_atoms_near_the_least": 3, "near_means_within_angstrom": 0.35}}, "in_the_top_angstrom_of_a_cell_of_the_bare_face": "2 N and 2 Ta", "area_angstrom2": 141.8, "film_principal_strains": [0.0045, -0.0161], "angle_as_laid_between_film_shortest_in_plane_bond_and_face_shortest_repeat_degrees": 0.0, "k_mesh": [5, 1, 1], "crystals": ["Ta₂N is indexed in P-31m, with a = 5.279 Å, c = 4.921 Å, as DFT relaxed it. It started from the Materials Project's entry mp-1079438, which PET-MAD relaxed first.", "Cu₃Au is indexed in Pm-3m, with a = 3.716 Å, as DFT relaxed it. It started from the Crystallography Open Database's entry 9013496, which PET-MAD relaxed first."], "structure_relaxed_by_PET_MAD": {"cell_angstrom": [[1.931, 4.913, 0.0], [-25.005, 9.826, 0.0], [0.0, 0.0, 28.738]], "elements": ["Ta", "Ta", "Ta", "Ta", "Ta", "Ta", "Ta", "Ta", "Ta", "Ta", "Ta", "Ta", "N", "N", "N", "N", "Ta", "Ta", "Ta", "Ta", "N", "N", "N", "N", "Ta", "Ta", "Ta", "Ta", "N", "N", "N", "N", "Ta", "Ta", "Ta", "Ta", "Ta", "Ta", "Ta", "Ta", "Ta", "Ta", "Ta", "Ta", "Ta", "Ta", "Ta", "Ta", "N", "N", "N", "N", "Ta", "Ta", "Ta", "Ta", "N", "N", "N", "N", "Ta", "Ta", "Ta", "Ta", "N", "N", "N", "N", "Ta", "Ta", "Ta", "Ta", "Ta", "Ta", "Ta", "Ta", "Ta", "Ta", "Ta", "Ta", "Ta", "Ta", "Ta", "Ta", "N", "N", "N", "N", "Ta", "Ta", "Ta", "Ta", "N", "N", "N", "N", "Ta", "Ta", "Ta", "Ta", "N", "N", "N", "N", "Ta", "Ta", "Ta", "Ta", "Cu", "Cu", "Cu", "Cu", "Cu", "Cu", "Cu", "Cu", "Cu", "Cu", "Cu", "Cu", "Cu", "Cu", "Cu", "Cu", "Cu", "Cu", "Au", "Au", "Au", "Au", "Au", "Au", "Cu", "Cu", "Cu", "Cu", "Cu", "Cu", "Cu", "Cu", "Cu", "Cu", "Cu", "Cu", "Cu", "Cu", "Cu", "Cu", "Cu", "Cu", "Au", "Au", "Au", "Au", "Au", "Au", "Cu", "Cu", "Cu", "Cu", "Cu", "Cu", "Cu", "Cu", "Cu", "Cu", "Cu", "Cu", "Cu", "Cu", "Cu", "Cu", "Cu", "Cu", "Au", "Au", "Au", "Au", "Au", "Au", "Cu", "Cu", "Cu", "Cu", "Cu", "Cu", "Cu", "Cu", "Cu", "Cu", "Cu", "Cu", "Cu", "Cu", "Cu", "Cu", "Cu", "Cu", "Au", "Au", "Au", "Au", "Au", "Au"], "positions_angstrom": [[-0.209, 1.63, 5.5], [-5.495, 6.543, 5.5], [-12.712, 6.543, 5.5], [-17.997, 11.456, 5.5], [-2.83, 2.124, 5.998], [-8.116, 7.037, 5.998], [-15.332, 7.037, 5.998], [-20.618, 11.95, 5.998], [-5.138, 3.947, 6.497], [-10.424, 8.86, 6.497], [-17.641, 8.86, 6.497], [-22.927, 13.774, 6.497], [-3.08, 4.065, 6.634], [-10.296, 4.065, 6.634], [-15.582, 8.978, 6.634], [-22.799, 8.978, 6.634], [-0.985, 4.128, 6.986], [-8.202, 4.128, 6.986], [-13.488, 9.041, 6.986], [-20.705, 9.041, 6.986], [0.511, 2.659, 7.172], [-6.705, 2.659, 7.172], [-11.991, 7.572, 7.172], [-19.208, 7.572, 7.172], [-3.323, 6.01, 7.468], [-10.539, 6.01, 7.468], [-15.825, 10.923, 7.468], [-23.042, 10.923, 7.468], [-1.179, 6.126, 7.834], [-8.396, 6.126, 7.834], [-13.682, 11.039, 7.834], [-20.898, 11.039, 7.834], [-0.962, 1.324, 8.128], [-6.248, 6.237, 8.128], [-13.465, 6.237, 8.128], [-18.751, 11.15, 8.128], [-3.303, 3.172, 8.697], [-8.588, 8.086, 8.697], [-15.805, 8.086, 8.697], [-21.091, 12.999, 8.697], [0.963, 3.393, 9.16], [-6.253, 3.393, 9.16], [-11.539, 8.306, 9.16], [-18.756, 8.306, 9.16], [-1.378, 5.267, 9.782], [-8.595, 5.267, 9.782], [-13.881, 10.18, 9.782], [-21.097, 10.18, 9.782], [-1.171, 0.46, 10.05], [-6.457, 5.374, 10.05], [-13.674, 5.374, 10.05], [-18.96, 10.287, 10.05], [-4.312, 5.472, 10.324], [-11.529, 5.475, 10.332], [-16.816, 10.405, 10.326], [-24.033, 10.401, 10.336], [-2.825, 3.962, 10.641], [-10.042, 3.966, 10.645], [-15.328, 8.889, 10.633], [-22.544, 8.891, 10.643], [-1.373, 2.413, 10.968], [-6.662, 7.331, 10.978], [-13.879, 7.33, 10.955], [-19.163, 12.255, 10.973], [0.762, 2.496, 11.201], [-4.522, 7.397, 11.182], [-11.744, 7.402, 11.188], [-17.028, 12.339, 11.195], [-4.32, 2.638, 11.424], [-9.606, 7.562, 11.439], [-16.824, 7.58, 11.428], [-22.107, 12.505, 11.449], [0.582, 4.455, 12.001], [-6.609, 4.454, 11.968], [-11.917, 9.365, 11.983], [-19.111, 9.4, 11.99], [-2.434, 4.736, 12.61], [-9.647, 4.758, 12.61], [-14.91, 9.689, 12.583], [-22.121, 9.708, 12.603], [0.588, 1.612, 13.25], [-4.691, 6.525, 13.215], [-11.907, 6.538, 13.235], [-17.17, 11.486, 13.236], [-2.549, 6.693, 13.403], [-9.746, 6.695, 13.431], [-15.019, 11.638, 13.43], [-22.237, 11.647, 13.422], [-2.369, 1.741, 13.707], [-7.63, 6.654, 13.708], [-14.836, 6.679, 13.67], [-20.117, 11.632, 13.725], [1.06, 5.154, 13.936], [-6.12, 5.16, 13.898], [-11.418, 10.079, 13.896], [-18.608, 10.126, 13.924], [-4.646, 3.697, 14.217], [-9.904, 8.613, 14.22], [-17.121, 8.655, 14.236], [-22.406, 13.548, 14.287], [-2.538, 3.689, 14.466], [-7.802, 8.617, 14.504], [-14.967, 8.628, 14.369], [-20.298, 13.632, 14.469], [-0.496, 3.887, 14.696], [-7.683, 3.857, 14.592], [-12.953, 8.818, 14.693], [-20.164, 8.854, 14.63], [1.278, 8.61, 17.158], [-20.547, 14.351, 16.479], [-7.274, 11.864, 16.794], [-3.804, 7.949, 16.569], [-15.39, 15.23, 16.623], [-12.168, 11.248, 16.592], [-1.117, 8.386, 16.508], [-23.064, 14.014, 16.79], [-9.725, 11.691, 16.306], [-6.186, 7.475, 16.903], [-17.879, 14.818, 16.941], [-14.713, 10.845, 16.514], [0.442, 6.251, 16.646], [-19.534, 16.806, 16.662], [-8.0, 9.408, 16.457], [-2.774, 10.412, 16.62], [-16.37, 12.802, 16.546], [-11.248, 13.95, 17.176], [-2.089, 5.939, 16.556], [-22.067, 16.526, 16.235], [-10.606, 9.17, 16.776], [-5.425, 10.116, 16.853], [-18.902, 12.298, 16.841], [-13.753, 13.275, 16.751], [-0.955, 6.921, 18.787], [-20.936, 17.453, 18.843], [-9.285, 10.163, 18.774], [-4.209, 10.933, 19.002], [-17.756, 13.332, 18.981], [-12.715, 14.111, 19.064], [-3.593, 6.473, 18.801], [1.634, 7.187, 19.022], [-11.832, 9.687, 19.069], [-6.816, 10.521, 18.971], [-20.338, 12.975, 18.908], [-15.207, 13.757, 18.864], [-0.09, 9.429, 18.979], [-21.853, 15.034, 18.705], [-8.411, 12.587, 18.946], [-5.179, 8.516, 18.966], [-16.764, 15.825, 19.02], [-13.551, 11.629, 18.818], [-2.602, 8.897, 18.813], [0.607, 4.831, 18.982], [-10.965, 12.112, 18.89], [-7.784, 8.069, 18.871], [-19.361, 15.419, 18.918], [-16.128, 11.31, 18.829], [-1.483, 9.847, 21.092], [-23.286, 15.579, 21.092], [-9.818, 13.122, 21.092], [-6.616, 9.028, 21.092], [-18.153, 16.398, 21.092], [-14.951, 12.303, 21.092], [-0.847, 5.343, 21.092], [-20.719, 15.988, 21.092], [-9.182, 8.618, 21.092], [-4.049, 9.437, 21.092], [-17.517, 11.894, 21.092], [-12.384, 12.713, 21.092], [-2.448, 7.39, 21.092], [-22.32, 18.035, 21.092], [-10.783, 10.666, 21.092], [-5.65, 11.484, 21.092], [-19.118, 13.941, 21.092], [-13.985, 14.76, 21.092], [0.118, 7.8, 21.092], [-21.685, 13.532, 21.092], [-8.217, 11.075, 21.092], [-5.015, 6.981, 21.092], [-16.552, 14.35, 21.092], [-13.35, 10.256, 21.092], [1.296, 8.755, 23.238], [-20.508, 14.487, 23.238], [-7.04, 12.03, 23.238], [-3.837, 7.936, 23.238], [-15.375, 15.306, 23.238], [-12.172, 11.211, 23.238], [-1.271, 8.345, 23.238], [-23.074, 14.077, 23.238], [-9.606, 11.621, 23.238], [-6.404, 7.526, 23.238], [-17.941, 14.896, 23.238], [-14.739, 10.802, 23.238], [0.33, 6.298, 23.238], [-19.542, 16.943, 23.238], [-8.005, 9.574, 23.238], [-2.872, 10.392, 23.238], [-16.34, 12.849, 23.238], [-11.207, 13.668, 23.238], [-2.236, 5.889, 23.238], [-22.109, 16.534, 23.238], [-10.571, 9.164, 23.238], [-5.438, 9.983, 23.238], [-18.906, 12.44, 23.238], [-13.774, 13.259, 23.238]]}, "structure_relaxed_by_DFT": {"cell_angstrom": [[1.931, 4.913, 0.0], [-25.005, 9.826, 0.0], [0.0, 0.0, 28.738]], "elements": ["Ta", "Ta", "Ta", "Ta", "Ta", "Ta", "Ta", "Ta", "Ta", "Ta", "Ta", "Ta", "N", "N", "N", "N", "Ta", "Ta", "Ta", "Ta", "N", "N", "N", "N", "Ta", "Ta", "Ta", "Ta", "N", "N", "N", "N", "Ta", "Ta", "Ta", "Ta", "Ta", "Ta", "Ta", "Ta", "Ta", "Ta", "Ta", "Ta", "Ta", "Ta", "Ta", "Ta", "N", "N", "N", "N", "Ta", "Ta", "Ta", "Ta", "N", "N", "N", "N", "Ta", "Ta", "Ta", "Ta", "N", "N", "N", "N", "Ta", "Ta", "Ta", "Ta", "Ta", "Ta", "Ta", "Ta", "Ta", "Ta", "Ta", "Ta", "Ta", "Ta", "Ta", "Ta", "N", "N", "N", "N", "Ta", "Ta", "Ta", "Ta", "N", "N", "N", "N", "Ta", "Ta", "Ta", "Ta", "N", "N", "N", "N", "Ta", "Ta", "Ta", "Ta", "Cu", "Cu", "Cu", "Cu", "Cu", "Cu", "Cu", "Cu", "Cu", "Cu", "Cu", "Cu", "Cu", "Cu", "Cu", "Cu", "Cu", "Cu", "Au", "Au", "Au", "Au", "Au", "Au", "Cu", "Cu", "Cu", "Cu", "Cu", "Cu", "Cu", "Cu", "Cu", "Cu", "Cu", "Cu", "Cu", "Cu", "Cu", "Cu", "Cu", "Cu", "Au", "Au", "Au", "Au", "Au", "Au", "Cu", "Cu", "Cu", "Cu", "Cu", "Cu", "Cu", "Cu", "Cu", "Cu", "Cu", "Cu", "Cu", "Cu", "Cu", "Cu", "Cu", "Cu", "Au", "Au", "Au", "Au", "Au", "Au", "Cu", "Cu", "Cu", "Cu", "Cu", "Cu", "Cu", "Cu", "Cu", "Cu", "Cu", "Cu", "Cu", "Cu", "Cu", "Cu", "Cu", "Cu", "Au", "Au", "Au", "Au", "Au", "Au"], "positions_angstrom": [[-0.209, 1.63, 5.5], [-5.495, 6.543, 5.5], [-12.712, 6.543, 5.5], [-17.997, 11.456, 5.5], [-2.83, 2.124, 5.998], [-8.116, 7.037, 5.998], [-15.332, 7.037, 5.998], [-20.618, 11.95, 5.998], [-5.138, 3.947, 6.497], [-10.424, 8.86, 6.497], [-17.641, 8.86, 6.497], [-22.927, 13.774, 6.497], [-3.08, 4.065, 6.634], [-10.296, 4.065, 6.634], [-15.582, 8.978, 6.634], [-22.799, 8.978, 6.634], [-0.985, 4.128, 6.986], [-8.202, 4.128, 6.986], [-13.488, 9.041, 6.986], [-20.705, 9.041, 6.986], [0.511, 2.659, 7.172], [-6.705, 2.659, 7.172], [-11.991, 7.572, 7.172], [-19.208, 7.572, 7.172], [-3.323, 6.01, 7.468], [-10.539, 6.01, 7.468], [-15.825, 10.923, 7.468], [-23.042, 10.923, 7.468], [-1.179, 6.126, 7.834], [-8.396, 6.126, 7.834], [-13.682, 11.039, 7.834], [-20.898, 11.039, 7.834], [-0.962, 1.324, 8.128], [-6.248, 6.237, 8.128], [-13.465, 6.237, 8.128], [-18.751, 11.15, 8.128], [-3.303, 3.172, 8.697], [-8.588, 8.086, 8.697], [-15.805, 8.086, 8.697], [-21.091, 12.999, 8.697], [0.963, 3.393, 9.16], [-6.253, 3.393, 9.16], [-11.539, 8.306, 9.16], [-18.756, 8.306, 9.16], [-1.378, 5.267, 9.782], [-8.595, 5.267, 9.782], [-13.881, 10.18, 9.782], [-21.097, 10.18, 9.782], [-1.171, 0.46, 10.05], [-6.457, 5.374, 10.05], [-13.674, 5.374, 10.05], [-18.96, 10.287, 10.05], [-4.308, 5.472, 10.299], [-11.527, 5.471, 10.305], [-16.812, 10.402, 10.304], [-24.03, 10.396, 10.31], [-2.834, 3.944, 10.614], [-10.054, 3.944, 10.62], [-15.337, 8.87, 10.61], [-22.555, 8.87, 10.619], [-1.373, 2.411, 10.956], [-6.664, 7.327, 10.964], [-13.88, 7.327, 10.942], [-19.165, 12.252, 10.956], [0.754, 2.487, 11.18], [-4.53, 7.392, 11.161], [-11.752, 7.39, 11.175], [-17.033, 12.334, 11.171], [-4.321, 2.628, 11.405], [-9.608, 7.542, 11.422], [-16.824, 7.568, 11.41], [-22.107, 12.481, 11.432], [0.573, 4.444, 11.97], [-6.626, 4.443, 11.941], [-11.93, 9.351, 11.959], [-19.137, 9.392, 11.96], [-2.464, 4.715, 12.589], [-9.688, 4.722, 12.592], [-14.94, 9.667, 12.571], [-22.154, 9.678, 12.585], [0.584, 1.606, 13.214], [-4.698, 6.512, 13.174], [-11.922, 6.518, 13.199], [-17.184, 11.482, 13.19], [-2.574, 6.674, 13.363], [-9.778, 6.669, 13.392], [-15.05, 11.619, 13.386], [-22.263, 11.617, 13.39], [-2.382, 1.747, 13.652], [-7.656, 6.658, 13.666], [-14.853, 6.682, 13.635], [-20.135, 11.645, 13.692], [1.058, 5.153, 13.904], [-6.124, 5.155, 13.865], [-11.431, 10.067, 13.867], [-18.615, 10.129, 13.887], [-4.67, 3.68, 14.174], [-9.941, 8.586, 14.191], [-17.149, 8.646, 14.166], [-22.438, 13.536, 14.224], [-2.561, 3.66, 14.449], [-7.838, 8.6, 14.494], [-15.003, 8.608, 14.366], [-20.323, 13.615, 14.454], [-0.521, 3.88, 14.607], [-7.716, 3.859, 14.519], [-12.987, 8.811, 14.633], [-20.185, 8.863, 14.573], [1.254, 8.682, 17.055], [-20.584, 14.373, 16.414], [-7.218, 11.978, 16.698], [-3.849, 7.982, 16.527], [-15.422, 15.224, 16.582], [-12.17, 11.284, 16.521], [-1.158, 8.451, 16.474], [-23.088, 14.037, 16.726], [-9.693, 11.762, 16.165], [-6.251, 7.532, 16.826], [-17.94, 14.808, 16.869], [-14.702, 10.874, 16.511], [0.39, 6.303, 16.622], [-19.583, 16.836, 16.608], [-8.022, 9.509, 16.396], [-2.812, 10.462, 16.557], [-16.395, 12.804, 16.484], [-11.228, 13.957, 17.09], [-2.13, 5.993, 16.49], [-22.115, 16.547, 16.184], [-10.59, 9.246, 16.726], [-5.453, 10.151, 16.75], [-18.942, 12.281, 16.746], [-13.748, 13.317, 16.667], [-1.0, 6.922, 18.748], [-20.96, 17.467, 18.78], [-9.32, 10.17, 18.755], [-4.221, 10.962, 18.886], [-17.783, 13.338, 18.881], [-12.706, 14.144, 18.951], [-3.608, 6.484, 18.741], [1.595, 7.212, 18.89], [-11.853, 9.709, 18.977], [-6.837, 10.544, 18.869], [-20.359, 12.985, 18.809], [-15.22, 13.76, 18.778], [-0.117, 9.422, 18.882], [-21.887, 15.054, 18.66], [-8.432, 12.596, 18.852], [-5.204, 8.541, 18.867], [-16.781, 15.819, 18.912], [-13.563, 11.674, 18.754], [-2.63, 8.915, 18.74], [0.579, 4.841, 18.9], [-10.98, 12.134, 18.796], [-7.805, 8.09, 18.801], [-19.386, 15.431, 18.838], [-16.148, 11.319, 18.757], [-1.483, 9.85, 20.98], [-23.286, 15.582, 20.98], [-9.818, 13.125, 20.98], [-6.616, 9.031, 20.98], [-18.153, 16.401, 20.98], [-14.951, 12.306, 20.98], [-0.847, 5.346, 20.98], [-20.72, 15.991, 20.98], [-9.182, 8.622, 20.98], [-4.049, 9.44, 20.98], [-17.517, 11.897, 20.98], [-12.384, 12.716, 20.98], [-2.448, 7.393, 20.98], [-22.321, 18.039, 20.98], [-10.783, 10.669, 20.98], [-5.65, 11.488, 20.98], [-19.118, 13.944, 20.98], [-13.986, 14.763, 20.98], [0.118, 7.803, 20.98], [-21.685, 13.535, 20.98], [-8.217, 11.078, 20.98], [-5.015, 6.984, 20.98], [-16.552, 14.354, 20.98], [-13.35, 10.259, 20.98], [1.295, 8.758, 23.125], [-20.508, 14.49, 23.125], [-7.04, 12.034, 23.125], [-3.838, 7.939, 23.125], [-15.375, 15.309, 23.125], [-12.173, 11.215, 23.125], [-1.271, 8.349, 23.125], [-23.074, 14.081, 23.125], [-9.606, 11.624, 23.125], [-6.404, 7.53, 23.125], [-17.941, 14.9, 23.125], [-14.739, 10.805, 23.125], [0.33, 6.302, 23.125], [-19.542, 16.947, 23.125], [-8.005, 9.577, 23.125], [-2.872, 10.396, 23.125], [-16.34, 12.852, 23.125], [-11.207, 13.671, 23.125], [-2.236, 5.892, 23.125], [-22.109, 16.537, 23.125], [-10.572, 9.168, 23.125], [-5.439, 9.986, 23.125], [-18.907, 12.443, 23.125], [-13.774, 13.262, 23.125]]}, "run_times": ["search of a film's placings with PET-MAD (204 atoms): 202 s on 16 vCPUs (AMD EPYC).", "r²SCAN+rVV10 relaxation of a slab (204 atoms): 387 s on 60 vCPUs (AMD EPYC).", "r²SCAN+rVV10 relaxation of a slab, 4 runs (96 to 108 atoms): 86 to 849 s each on 16 vCPUs (AMD EPYC)."]}